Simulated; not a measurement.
{"formula": "C7H2NBr2Cl", "space_group": "P2_1/m", "property": "spin–orbit splittings at the band edges", "method": {"name": "r²SCAN with spin–orbit coupling", "program": "dft", "known_error": "In our tests on 11 semiconductors with no atom heavier than tellurium, r²SCAN's split-off energies were typically 5% under the measured ones (in Carrier and Wei, arXiv:cond-mat/0403409), while its gaps are usually too narrow, and its spin splittings have had only one test against measurement (Sakano et al., arXiv:1205.3005)."}, "notes": ["The bands, and so the gap, were made self-consistent with spin–orbit coupling, with no atom moved.", "The crystal has an inversion, which with time reversal keeps every level twofold, so no band's spins are split.", "Coordinates of k are in the reciprocal axes of the conventional cell.", "The remaining notes are on the crystal's structure and ground state.", "In a crystal of molecules, the gap in r²SCAN+rVV10 was typically 35 to 45% narrower than by G₀W₀ in our tests."], "values": {"r²SCAN_gap_without_the_coupling_eV": 3.27, "r²SCAN_gap_with_the_coupling_eV": 3.26, "valence_top_at": "zone-boundary point k = (0.5, 0, −0.5)", "conduction_bottom_at": "zone-boundary point k = (0.5, 0, 0)", "valence_spin_splitting_meV": 0, "valence_spin_splitting_coefficient_α_eV_Å": 0, "conduction_spin_splitting_meV": 0, "conduction_spin_splitting_coefficient_α_eV_Å": 0}, "structure": {"cell": {"a": 4.717, "b": 10.022, "c": 8.5, "beta": 93.31}, "sites": [["C", "2e", 0.1129, 0.25, 0.3016], ["C", "2e", 0.3358, 0.25, 0.4206], ["C", "2e", 0.6726, 0.25, 0.0703], ["C", "4f", 0.0015, 0.1296, 0.24], ["C", "4f", 0.2186, 0.6286, 0.8749], ["H", "4f", 0.3016, 0.535, 0.921], ["N", "2e", 0.5181, 0.25, 0.5177], ["Br", "4f", 0.1633, 0.533, 0.3101], ["Cl", "2e", 0.3977, 0.25, 0.9274]], "relaxed_in": "r²SCAN+rVV10", "starting_structure": "a measured one from the Crystallography Open Database"}, "ground_state": {"method": "r²SCAN+rVV10", "program": "dft", "energy_above_hull_meV_per_atom": 309, "magnetic_order": "none"}, "notes_on_the_results": {"notes": ["Without the coupling, neither edge is a threefold level that lies clear of the other bands, so no split-off energy is given."]}, "run_times": {"this_property": ["r²SCAN single point (26 atoms, 36 k-points): 16 s on 4 vCPUs (AMD EPYC).", "r²SCAN single point (26 atoms, 96 k-points): 8 s on 16 vCPUs (AMD EPYC).", "r²SCAN single point with band energies, 2 runs (26 atoms, 36 k-points): 7 s (bands at 10 k-points) and 13 s (bands at 74 k-points) on 16 vCPUs (AMD EPYC).", "r²SCAN+SOC single point with band energies (26 atoms, 36 k-points, with a search for the band edges over many further k-points): 22 s on 16 vCPUs (AMD EPYC).", "Together these used 14 vCPU-minutes."]}}